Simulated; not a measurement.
{"formula": "Cu2InAlTe4", "space_group": "I-4", "property": "point defect", "of": {"defect": "In vacancy"}, "method": {"name": "r²SCAN+rVV10 supercell at one k-point, searched from several starting structures in PBEsol, corrected for its size, and set against HSE06's band edges", "program": "VASP 6.6.1, with our DFT code for the band edges and the permittivity, and pydefect 0.10.1 for the correction", "known_error": "This sort of defect wasn't checked systematically, but donors' levels deeper than 0.1 eV were 0.4 eV from measured ones on average, and anion vacancies' 0.6 eV; formation energies were 0.5 eV off for Schottky and Frenkel pairs, nearly all in halides, and a like calculation of neutral oxygen vacancies was 0.8 eV off."}, "notes": ["Charges from +1 to −3 were calculated, in a supercell of 48 atoms whose images lie 11.4 Å apart. There, at one mean-value k-point, away from Γ, VASP relaxed 21 defect structures with PBEsol, and then, with r²SCAN+rVV10, the best at each charge that the defect held. A relaxation stops, often at its first step in the second functional, once it is predicted to gain under 4 meV more in the first or 8 meV in the second, and that gain is counted. One that runs out of steps may have up to 50 meV left. The size correction (after Kumagai and Oba) uses a static permittivity of 11.6 to 11.9 by axis.", "At a charge of −1 or above, the vacancy's holes can bond the anions around it in many ways. So further starting structures brought those anions together, or moved one towards the empty site. The most promising new structures, if any, were also relaxed in r²SCAN+rVV10, and count where it finds them clearly lower. A still lower one isn't ruled out.", "The remaining notes are on the crystal's structure and ground state.", "r²SCAN+rVV10 puts Cu's and Ag's filled d levels too high, so such a compound's gap is typically 0.6 to 1.1 eV too narrow, and can close.", "With spin–orbit coupling a gap in r²SCAN+rVV10 is usually too narrow, so it needn't be nearer the real one than the gap without."], "caution": "Some of these results are doubtful; see the notes after them.", "values": {"host_band_gap_eV": 1.55, "stable_charges": [0, -1, -2, -3], "further_charges_may_be_stable": true, "transition_levels": [{"charges": "0/-1", "above_valence_band_eV": 0.05, "below_conduction_band_eV": 1.5, "kind": "shallow acceptor"}, {"charges": "-1/-2", "above_valence_band_eV": 0.38, "below_conduction_band_eV": 1.17}, {"charges": "-2/-3", "above_valence_band_eV": 0.73, "below_conduction_band_eV": 0.82}], "formation_energy_with_fermi_level_at_valence_band_top_eV": {"0": 2.29, "-1": 2.34, "-2": 2.71, "-3": 3.45}, "formation_energy_with_fermi_level_in_mid_gap_eV": 1.12, "growth_for_these_energies": {"favours_the_defect": "most", "chemical_potentials_from_elements_at_0_K_eV": {"In": -1.19}, "in_equilibrium_with": ["elemental Te", "solid CuInTe₂ from the Materials Project", "solid CuTe from the Materials Project"]}, "opposite_growth": {"chemical_potentials_from_elements_at_0_K_eV": {"In": -0.45}, "in_equilibrium_with": ["solid CuAlTe₂ from the Materials Project", "solid CuInTe₂ from the Materials Project", "solid Cu₁₀Al₃ (structure by analogy)", "solid InTe (structure by analogy)"], "adds_to_formation_energy_eV": 0.74}, "unpaired_electrons": {"-1": 0, "-2": 1, "-3": 0}}, "structure": {"cell": {"a": 6.106, "c": 12.182}, "sites": [["Cu", "2a", 0, 0, 0], ["Cu", "2c", 0, 0.5, 0.25], ["In", "2b", 0, 0, 0.5], ["Al", "2d", 0, 0.5, 0.75], ["Te", "8g", 0.2286, 0.2372, 0.1303]], "relaxed_in": "r²SCAN+rVV10", "starting_structure": "a calculated one, made by putting other elements into a structure from the Materials Project or the Crystallography Open Database and relaxing it with the learned potential PET-OMat"}, "ground_state": {"method": "r²SCAN+rVV10", "program": "our DFT code", "energy_above_hull_meV_per_atom": 2, "magnetic_order": "none"}, "notes_on_the_results": {"notes": ["Aligned by the mean electrostatic potential, HSE06's valence-band top lies 0.43 eV below r²SCAN+rVV10's, and its conduction-band bottom 0.13 eV above r²SCAN+rVV10's, whose gap is 0.99 eV with the supercell's settings. These values leave out spin–orbit coupling, which narrows the ground state's gap by 0.18 eV. Unless it is said below, a deep level stays put while those edges move, so its depth changes by that edge's shift.", "The level (0/−1) is shallow: no deeper state of its hole was found by a search that began in PBEsol, and a hydrogen-like model with a calculated band mass of 0.51 free-electron masses binds it by roughly 0.051 eV. At a charge of −1 and −2 the hole has a wide orbital made of the band's own states, so that hole's energy is counted from the valence-band top, and moves with it from r²SCAN to HSE06.", "At a charge of −3, its 4 nearest Te (at first 2.80 Å away) move about 0.3 Å inwards. At a charge of −2, with one unpaired electron and 37% of the atoms' spin on two Te and two Cu, its 4 nearest Te (at first 2.80 Å away) move about 0.25 Å inwards. At a charge of −1, its 4 nearest Te (at first 2.80 Å away) move about 0.3 Å inwards.", "These energies put the crystal 2 meV per atom above its competing phases of other formulas, which is within the functional's error, so it is taken as level with them, which narrows the chemical potentials' range or fixes them.", "The following capture's numbers are only for information, and aren't settled, since a carrier has a wide orbital, which so small a cell confines. At a charge of −2 the defect can capture an electron from the conduction-band bottom, which frees 0.82 eV. The atoms then move, by 1.0 amu^½ Å in mass-weighted distance, and give 0.06 eV to phonons, so the emission peaks at 0.75 eV. Of that relaxation, 0.04 eV is the correction for the cell's size, mostly for the ions' polarisation beyond it. The motion and its forces are only those within the cell. They relax too little within the cell for the phonons' energy to be told from noise, but by a classical estimate the band is 0.14 eV wide at half its height at 300 K. As it came, that energy is 24 meV, for a Huang–Rhys factor of 2.6, which is only for information. The two states' parabolas cross 2.2 eV up, which is the classical barrier to capture without light. Any error in HSE06's gap passes into these energies.", "With the Fermi level at the conduction-band bottom, Cu on In's site and a distant vacancy of Cu together cost 1.2 eV less, so there this vacancy may turn into such a pair.", "With the Fermi level less than 0.40 eV below the conduction-band bottom its energy is below zero, so it would form until it had pushed the Fermi level back.", "The size correction reaches 2.1 eV, so the energy at a charge of −3 is less sure."]}, "run_times": {"this_property": ["Our DFT code, r²SCAN single point, 2 runs (8 atoms): 8 s (4×4×4 k-mesh) and 15 s (200 k-points) on 4 vCPUs (AMD EPYC).", "Our DFT code, r²SCAN single point with band energies, 3 runs (8 atoms): from 12 s (4×4×4 k-mesh, bands at 23 k-points) to 22 s (4×4×4 k-mesh, bands at 62 k-points) on 4 vCPUs (AMD EPYC), summing to 46 s.", "Our DFT code, HSE06 single point with band energies (8 atoms, 75 k-points, bands at 2 k-points): 67 s on 16 vCPUs (AMD EPYC).", "Our DFT code, r²SCAN DFPT Γ-point phonons, permittivity and Born charges with their ground state (8 atoms, 5×5×5 k-mesh, 7×7×7 k-mesh for the density and further k-points of its own for the field's response): 89 s on 16 vCPUs (AMD EPYC).", "pydefect, finite-size charge corrections, 25 runs: 2 to 3 s each on 4 vCPUs, summing to 57 s.", "Its runs, timed or not, include those on the perfect crystal, and any on an element, but not those behind its hull of competing phases."]}}